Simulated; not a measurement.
{"formula": "Rb2Pd3S4", "space_group": "Fmmm", "property": "effective masses", "method": {"name": "r²SCAN without spin–orbit coupling or phonons, as the bare bands' conductivity masses, averaged over each edge's carriers at 300 K", "program": "The DFT code and BoltzTraP2 26.3.1", "known_error": "In our tests against HSE06 with spin–orbit coupling, r²SCAN's mean masses were 8% off for the electrons of 12 semiconductors and 13% off for the holes of nine, which were mostly too light."}, "notes": ["A carrier's mass is the harmonic mean over directions.", "The distance to the next band is the least at one k-point, among the states within 0.1 eV of the edge.", "A density-of-states mass gives the effective density of states at 300 K, and can lie under the conductivity mass where a band isn't parabolic.", "Coordinates of k are in the reciprocal axes of the conventional cell.", "The remaining notes are on the crystal's structure and ground state.", "The gap in r²SCAN is typically 20 to 30% too narrow, by our tests."], "structure": {"cell": {"a": 6.27, "b": 10.602, "c": 13.542}, "sites": [["Rb", "8i", 0, 0, 0.3412], ["Pd", "4a", 0, 0, 0], ["Pd", "8e", 0.25, 0.25, 0], ["S", "16m", 0, 0.168, 0.1135]], "relaxed_in": "r²SCAN", "starting_structure": "a calculated one from the Materials Project"}, "values": {"electron_mass_mₑ": 1.1, "electron_masses_by_direction_mₑ": {"along a": 0.68, "along c": 1.2, "along b": 2.0}, "electron_density_of_states_mass_mₑ": 2.3, "effective_density_of_conduction_states_at_300_K_per_cm3": 8.6e+19, "conduction_bottom_at": "near k = (0.42, 0.03, 1)", "distance_to_the_next_conduction_band_eV": 0.29, "hole_mass_mₑ": 2.9, "hole_masses_by_direction_mₑ": {"along c": 2.1, "along a": 3.2, "along b": 4.2}, "hole_density_of_states_mass_mₑ": 2.6, "effective_density_of_valence_states_at_300_K_per_cm3": 1e+20, "valence_top_at": "zone-boundary point k = (0, 1, 1)", "distance_to_the_next_valence_band_eV": 0.02}, "ground_state": {"method": "r²SCAN", "program": "dft", "energy_above_hull_meV_per_atom": 0, "magnetic_order": "none"}, "run_times": {"this_property": ["r²SCAN single point with band energies, 2 runs (9 atoms, 45 k-points): 7 s (bands at 1 k-point) and 11 s (bands at 48 k-points) on 4 vCPUs (AMD EPYC).", "r²SCAN single point with band energies, 4 runs (9 atoms, 45 k-points): from 8 s (bands at 274 k-points) to 13 s (bands at 263 k-points) on 16 vCPUs (AMD EPYC), summing to 44 s.", "BoltzTraP2, band interpolation and Boltzmann transport (9 atoms, 6 bands, 549 irreducible k-points): 7 s on 4 vCPUs (AMD EPYC).", "Together these used 13 vCPU-minutes."]}}